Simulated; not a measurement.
{"formula": "Hf4FeCo", "space_group": "I422", "property": "a calculation that gave no result", "of": {"calculation": "a slab", "settings": {"faces": 3, "most_electrons": 2100, "hybrid_electrons": 1200, "states": true, "thickness": 12, "hybrid": false}, "face": "(1 1 0)", "cut": "1 of 3"}, "method": {"name": "a slab, for the crystal as relaxed in r²SCAN", "program": "dft"}, "notes": ["The remaining notes are on the crystal's structure and ground state.", "r²SCAN puts the magnetic metals Cr, Fe and Co too low in energy beside many of their compounds, so one that has been made can seem unstable, most of all where that element is among its competing phases.", "r²SCAN can give a metal moments that are too large, or that the real one lacks, and can choose the wrong order."], "caution": "The crystal's structure or ground state is in some doubt; see the notes after the results.", "structure": {"cell": {"a": 6.206, "c": 5.601}, "sites": [["Hf", "8j", 0.3228, 0.8228, 0.25], ["Fe", "2a", 0, 0, 0], ["Co", "2b", 0, 0, 0.5]], "relaxed_in": "r²SCAN", "starting_structure": "a calculated one from the Alexandria database"}, "ground_state": {"method": "r²SCAN", "program": "dft", "energy_above_hull_meV_per_atom": 88, "magnetic_order": "antiferromagnetic"}, "notes_on_the_results": {"notes": ["The slab of (1 1 0) gave no values. A run needed more time or memory than it was given.", "The remaining notes are on the crystal's structure and ground state.", "In its magnetic order, a distortion strains the crystal by up to 0.3%, which is averaged out in the structure that is given."]}, "run_times": {"this_calculation": ["The learned potential PET-OMat, first guess at the structure, which DFT may not use (12 atoms): 13 s on 4 vCPUs (AMD EPYC).", "The learned potential PET-OMat, screening and relaxations of candidate slabs, 3 runs (at most 96 atoms): from 40 s (1 face) to 3.6 min (13 faces) on 16 vCPUs (AMD EPYC), summing to 5.5 min.", "r²SCAN relaxation in a fixed cell, 3 runs (spin-polarised, cell with vacuum): from 15 min (36 atoms, 28 k-points, 6 steps) to 35 min (48 atoms, 35 k-points, 10 steps) on 16 vCPUs, summing to 71 min.", "r²SCAN single point, 6 runs (spin-polarised): from 5.5 min (12 atoms, 1,056 k-points) to 27 min (48 atoms, 70 k-points, cell with vacuum) on 16 vCPUs (Intel Xeon), summing to 83 min.", "r²SCAN relaxation in a fixed cell, with its SCF unconverged (24 atoms, 49 k-points, spin-polarised, cell with vacuum): 49 min on 16 vCPUs (Intel Xeon).", "r²SCAN relaxation in a fixed cell, unfinished (24 atoms, 49 k-points, spin-polarised, cell with vacuum): 5.0 h on 32 vCPUs (Intel Xeon).", "r²SCAN relaxation in a fixed cell, unfinished (48 atoms, 28 k-points, spin-polarised, cell with vacuum): 6.0 h on 16 vCPUs (Intel Xeon).", "Together these used 312 vCPU-hours."]}}